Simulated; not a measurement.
{"formula": "Mg2Pt2Zn", "space_group": "Immm", "property": "orbital make-up of the electronic states", "method": {"name": "r²SCAN, with Löwdin's projections of the states", "program": "our DFT code", "known_error": "In our tests on 61 crystals, our DFT code and VASP agreed within 0.05 eV on a centre and 1 point on a share nine times in ten, but another choice of orbitals often changes a share by 10 to 60% of itself, and typically moves a centre by 0.1 eV, or by 0.3 for an early metal's d and 0.7 for a metal's p."}, "notes": ["Our DFT code projects the states on free atoms' orbitals, made orthogonal by Löwdin's method, and our own script averages over energy, so counts and shares are approximate.", "A shell's centre is the mean energy of the middle 80% of its filled states, over all its element's atoms, and its marks are the means around their 10% and 90% points. Its count includes its share of the bonds, so a formally empty shell has one too.", "In our tests against measurement (in arXiv:1505.05245 and arXiv:2007.11150), r²SCAN put the d states of Zn and Cd 1.6 to 3.2 eV too high.", "Energies are from the Fermi level, and states are counted down to −12 eV, or −17 for Zn 3d. A shell may have gaps between its marks, so its centre is a mean and needn't be a level. Weight in a distant band can pull a mark far out, and the centre too.", "Densities of states are of both spins, and are converged to about 5%, except beside narrow peaks and in dips. Those at the Fermi level are averaged over about 0.1 eV, so beside a steep edge they take in its tail.", "These states are calculated without spin–orbit coupling, which would split Pt 5d."], "caution": "Some of these results are doubtful; see the notes after them.", "values": {"filled_shells": {"Pt 5d": {"electrons_per_atom": 9.4, "centre_eV": -3.42, "lower_mark_eV": -5.1, "upper_mark_eV": -2.0}, "Zn 3d": {"electrons_per_atom": 10.0, "centre_eV": -7.39, "lower_mark_eV": -7.6, "upper_mark_eV": -6.6}}, "states_at_the_fermi_level_per_eV_per_atom": 0.29, "mean_states_per_eV_per_atom_in_ranges_from_the_fermi_level": {"−1.5 to 0 eV": 0.27, "−0.3 to 0 eV": 0.28, "0 to 0.3 eV": 0.26, "0 to 1.5 eV": 0.29}, "shares_at_the_fermi_level_percent": {"Pt 5d": 20, "Zn 3d": 1, "the rest": 79}, "states_at_the_fermi_level_per_eV_per_atom_of_its_element": {"Pt 5d": 0.15, "Zn 3d": 0.009}}, "structure": {"cell": {"a": 4.037, "b": 5.607, "c": 7.518}, "sites": [["Mg", "4i", 0, 0, 0.3036], ["Pt", "4g", 0, 0.2652, 0], ["Zn", "2b", 0, 0.5, 0.5]], "relaxed_in": "r²SCAN", "starting_structure": "a calculated one from the Alexandria database"}, "ground_state": {"method": "r²SCAN", "program": "our DFT code", "energy_above_hull_meV_per_atom": 0, "magnetic_order": "none"}, "notes_on_the_results": {"notes": ["Within 1.5 eV of the Fermi level the density of states, per eV and atom and averaged over about 0.1 eV, is highest (0.38) at the lower end of that range. Within 1.5 eV of the Fermi level it is lowest (0.23) at +0.25 eV.", "The rest of the states lies in shells that aren't named, such as most elements' outer s, or in no orbital, as between the atoms. At the Fermi level it is so large that the named shells are a poor description. Most metals' empty p shells aren't projected on, so their neighbours' counts and shares take in part of that weight."]}, "run_times": {"this_property": ["Our DFT code, r²SCAN single point with density of states (5 atoms, 11×11×11 k-mesh, 20×20×20 k-mesh for the density of states): 23 s on 16 vCPUs (AMD EPYC)."]}}